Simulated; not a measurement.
{"material": "amorphous W₃₃Te₆₇ oxide", "family": "optical oxide films and glasses", "design": {"base": "Te", "second": "W", "second_percent": 33, "third": null, "third_percent": 0, "fourth": null, "fourth_percent": 0}, "nominal_atomic_percent": {"O": 69.97, "Te": 20.12, "W": 9.91}, "method": "One cell of this glass, which learned potentials quenched from the melt and DFT then relaxed. One cell's values scatter about the glass's. Springs kept the hot anions from pairing. So fast a quench leaves more disorder than a real glass has, and the composition may really crystallise or unmix. VASP then calculated the cells in r²SCAN+rVV10 at one k-point, without spin. A cell counts as relaxed if no force is over 0.15 eV/Å. A learned potential proposes how the ions follow a strain or a field, and directions in which it slides are pinned. That can leave one cell's modulus a fifth too high. The moduli are Voigt's averages, an upper bound. Neighbours are counted within 1.32 times the cation's usual distance to its three nearest anions, and their means are over the cations. The mean bond length averages each kind of bond's median. The formation energy is from the elements' crystals and molecules, whose runs had their own cutoff and k-meshes, with no correction. The electrons' responses are plain r²SCAN's. The spectrum is of independent electrons on a finer mesh, with the empty bands raised by HSE06's shift. Tauc's line is fitted where α is 30,000 to 200,000 per cm, and no gap is given where it ends well below the cells' lowest transitions. The index is at 633 nm, from ε∞ in a finite field, with that spectrum's dispersion.", "check_against_measurements": {"summary": "Against measurements on dense films and bulk glasses of oxides and oxynitrides, this method's mean error, and its root-mean-square error in a change, were: density 1% low and 5% (45 cases); Young's modulus 18% low and 21% (29 cases); index 1% high and 3% (34 cases); dielectric constant κ 3% low and 37% (76 cases); Tauc gap 13% low and 23% (31 cases, and 1 with no value). Over amorphous materials of all sorts, they were 1% high and 2% for 50 bond lengths, and 1% high and 13% for 53 coordination numbers. No formation energy or thermal conductivity was compared.", "properties": {"density": {"bar": "met", "least_change_taken_as_resolved": "12%"}, "Young's modulus": {"bar": "missed, with an error in a change of 21% (23% among films), against a bar of 11% and 64% for predicting no change", "least_change_taken_as_resolved": "26%"}, "refractive index": {"bar": "missed, with an error in a change of 4.1% among films, against a bar of 3.5% and 19% for predicting no change", "least_change_taken_as_resolved": "7%"}, "dielectric constant κ": {"bar": "missed, with an error in a change of 37% (45% among films), against a bar of 15% and 90% for predicting no change", "least_change_taken_as_resolved": "57%"}, "Tauc gap": {"bar": "missed, with an error in a change of 23%, against a bar of 9% and 39% for predicting no change", "least_change_taken_as_resolved": "26%"}, "mean bond length": {"bar": "missed, with an error in a change of 2.7% among films, against a bar of 2% and 22% for predicting no change", "least_change_taken_as_resolved": "4%"}, "mean coordination number": {"bar": "missed, with an error in a change of 13% (15% among films), against a bar of 10% and 69% for predicting no change", "least_change_taken_as_resolved": "17%"}}}, "atoms_in_the_cell": {"O": 70, "Te": 20, "W": 10}, "density_g_per_cm3": 5.895, "youngs_modulus_gpa": 42.002, "mean_coordination": 4.633, "mean_bond_length_angstrom": 1.938, "formation_energy_ev_per_atom": -1.543, "static_dielectric_constant": 24.846, "refractive_index": 2.143, "tauc_gap_ev": 3.545, "bulk_modulus_gpa": 36.019, "shear_modulus_gpa": 16.085, "electronic_dielectric_constant": 4.315, "hse06_gap_between_levels_at_gamma_ev": 3.808, "failures": [], "structure_from_the_learned_potential": {"cubic_cell_side_angstrom": 11.518, "positions_angstrom": {"O": [[2.058, 10.995, 1.219], [8.271, 9.239, 10.598], [8.185, 9.885, 7.813], [9.294, 3.194, 3.635], [1.345, 5.816, 6.959], [4.215, 6.84, 2.507], [0.264, 9.456, 2.749], [6.118, 8.507, 1.498], [2.897, 3.299, 5.058], [5.992, 11.304, 4.655], [7.991, 7.689, 5.79], [5.342, 6.26, 0.043], [2.001, 6.206, 0.953], [7.391, 10.835, 2.375], [1.108, 8.647, 0.24], [4.815, 1.82, 3.655], [10.545, 7.649, 10.452], [4.164, 10.474, 2.897], [3.859, 4.871, 7.259], [10.364, 11.422, 7.253], [9.54, 0.717, 2.533], [3.756, 1.198, 6.245], [3.564, 10.381, 5.561], [6.063, 4.705, 1.956], [10.429, 2.607, 7.532], [5.323, 2.856, 8.639], [9.094, 1.357, 5.344], [9.736, 0.904, 9.515], [7.829, 6.467, 1.055], [7.767, 2.625, 1.492], [5.086, 10.687, 7.948], [5.57, 3.373, 5.846], [10.008, 5.785, 6.278], [4.199, 7.44, 7.338], [11.482, 2.878, 9.974], [8.385, 10.403, 5.119], [2.856, 4.237, 2.657], [7.597, 4.013, 7.511], [6.853, 6.72, 3.581], [6.146, 5.916, 6.325], [3.375, 5.814, 4.75], [10.98, 0.254, 0.404], [1.9, 1.747, 0.267], [5.715, 8.904, 5.718], [1.576, 2.765, 7.376], [2.305, 9.709, 7.853], [7.734, 2.611, 10.383], [1.52, 0.265, 6.608], [5.626, 9.574, 10.332], [8.226, 0.279, 0.084], [9.132, 7.391, 8.366], [1.494, 6.623, 9.885], [9.661, 6.372, 3.722], [1.193, 6.766, 3.428], [11.055, 8.209, 5.039], [5.262, 2.925, 0.129], [2.405, 0.809, 4.062], [0.247, 2.209, 4.994], [7.496, 0.879, 7.432], [2.987, 0.693, 8.829], [9.21, 8.867, 2.983], [11.475, 2.954, 1.332], [5.818, 5.551, 8.95], [10.98, 7.187, 1.572], [2.234, 7.948, 5.704], [5.19, 0.7, 10.351], [11.251, 5.172, 11.382], [3.626, 8.995, 0.41], [0.062, 8.094, 7.661], [3.588, 4.484, 10.199]], "Te": [[8.278, 6.028, 4.953], [9.318, 1.821, 11.167], [2.044, 9.21, 1.781], [4.523, 3.628, 4.135], [9.05, 10.61, 1.426], [6.855, 9.659, 4.2], [10.777, 6.322, 7.874], [11.401, 1.397, 8.602], [4.311, 6.202, 10.005], [8.103, 1.769, 3.29], [0.761, 0.975, 1.613], [1.022, 3.624, 11.445], [4.16, 2.425, 10.104], [6.899, 3.879, 0.271], [6.209, 7.696, 7.069], [5.181, 9.959, 0.711], [9.584, 9.029, 9.35], [10.099, 2.983, 5.573], [6.346, 11.08, 9.348], [0.844, 9.068, 6.178]], "W": [[6.308, 6.594, 1.829], [4.045, 0.055, 4.285], [8.651, 11.294, 6.746], [3.281, 11.138, 7.468], [2.993, 6.246, 6.452], [0.462, 6.898, 11.263], [10.707, 7.918, 3.177], [2.628, 6.017, 2.655], [1.936, 1.926, 5.885], [5.9, 4.245, 7.455]]}}, "structure_relaxed_by_dft": {"cubic_cell_side_angstrom": 11.578, "positions_angstrom": {"O": [[2.026, 11.058, 1.218], [8.358, 9.209, 10.725], [8.192, 9.958, 7.899], [9.318, 3.171, 3.675], [1.347, 5.86, 7.006], [4.242, 6.843, 2.522], [0.309, 9.468, 2.762], [6.1, 8.544, 1.481], [2.92, 3.314, 5.115], [6.001, 11.32, 4.665], [8.013, 7.731, 5.79], [5.366, 6.255, 0.031], [2.019, 6.214, 0.972], [7.423, 10.848, 2.358], [1.153, 8.677, 0.268], [4.822, 1.842, 3.717], [10.681, 7.72, 10.448], [4.159, 10.584, 2.88], [3.881, 4.925, 7.3], [10.4, 11.458, 7.327], [9.568, 0.692, 2.563], [3.768, 1.195, 6.289], [3.568, 10.44, 5.569], [6.105, 4.734, 1.972], [10.49, 2.603, 7.556], [5.321, 2.886, 8.685], [9.176, 1.326, 5.389], [9.795, 0.952, 9.565], [7.856, 6.524, 1.024], [7.764, 2.591, 1.552], [5.116, 10.734, 7.966], [5.559, 3.412, 5.892], [9.987, 5.824, 6.349], [4.243, 7.488, 7.345], [11.547, 2.916, 9.995], [8.381, 10.442, 5.173], [2.882, 4.236, 2.696], [7.62, 4.017, 7.547], [6.909, 6.774, 3.566], [6.186, 5.949, 6.362], [3.364, 5.831, 4.775], [11.027, 0.271, 0.411], [1.87, 1.753, 0.231], [5.75, 8.929, 5.736], [1.568, 2.755, 7.424], [2.318, 9.756, 7.865], [7.751, 2.582, 10.486], [1.534, 0.267, 6.637], [5.687, 9.677, 10.384], [8.295, 0.254, 0.08], [9.18, 7.456, 8.43], [1.582, 6.667, 9.97], [9.716, 6.418, 3.747], [1.213, 6.814, 3.43], [11.162, 8.22, 5.047], [5.304, 2.961, 0.122], [2.399, 0.831, 4.107], [0.237, 2.228, 5.038], [7.557, 0.906, 7.485], [3.012, 0.685, 8.869], [9.302, 8.918, 2.999], [11.523, 2.975, 1.287], [5.846, 5.572, 8.998], [11.058, 7.213, 1.56], [2.249, 7.99, 5.749], [5.212, 0.726, 10.361], [11.348, 5.216, 11.412], [3.664, 9.123, 0.395], [0.026, 8.158, 7.65], [3.633, 4.503, 10.233]], "Te": [[8.328, 6.08, 4.96], [9.34, 1.808, 11.223], [2.094, 9.286, 1.777], [4.53, 3.651, 4.179], [9.085, 10.658, 1.453], [6.878, 9.685, 4.253], [10.795, 6.404, 7.904], [11.46, 1.437, 8.668], [4.348, 6.221, 10.057], [8.148, 1.744, 3.33], [0.752, 0.994, 1.588], [1.021, 3.636, 11.482], [4.205, 2.463, 10.171], [6.956, 3.865, 0.336], [6.216, 7.722, 7.096], [5.244, 10.036, 0.694], [9.624, 9.08, 9.436], [10.142, 2.962, 5.611], [6.358, 11.178, 9.36], [0.85, 9.112, 6.184]], "W": [[6.342, 6.634, 1.82], [4.048, 0.07, 4.299], [8.689, 11.346, 6.802], [3.295, 11.197, 7.501], [2.992, 6.285, 6.481], [0.501, 6.94, 11.319], [10.798, 7.951, 3.177], [2.648, 6.028, 2.675], [1.941, 1.93, 5.916], [5.92, 4.278, 7.503]]}}, "run_times": ["melt and quench on the learned potential PET-MAD-S 1.6 (with VASP's single points, to correct its pressure), 6 runs (100 to 103 atoms): 9,559 to 16,918 s each on 4 vCPUs (AMD EPYC).", "r²SCAN+rVV10 relaxation in VASP, 6 runs (100 to 103 atoms): 593 to 2,035 s each on 16 vCPUs (AMD EPYC, Intel Xeon).", "r²SCAN response to a field in VASP, 4 runs (100 atoms): 1,675 to 4,280 s each on 16 vCPUs (AMD EPYC, Intel Xeon).", "r²SCAN+rVV10 force constants in VASP, 4 runs (100 atoms): 651 to 1,000 s each on 16 vCPUs (AMD EPYC, Intel Xeon).", "r²SCAN+rVV10 elastic constants in VASP, 6 runs (100 to 103 atoms): 1,123 to 1,516 s each on 16 vCPUs (AMD EPYC).", "HSE06 levels in VASP, 4 runs (100 atoms): 287 to 549 s each on 16 vCPUs (AMD EPYC).", "r²SCAN optical spectrum in VASP, 4 runs (100 atoms): 862 to 1,295 s each on 16 vCPUs (AMD EPYC)."]}